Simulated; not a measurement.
{"formula": "MgZn7O8", "space_group": "Cm", "property": "a calculation that gave no result", "of": {"calculation": "a search for hops corrected by DFT", "settings": {"ion": "O", "by": "vacancy", "directions": 1}}, "method": {"name": "a search for hops corrected by DFT, for the crystal as relaxed in r²SCAN", "program": "UPET 0.3.1, and the DFT code"}, "notes": ["The remaining notes are on the crystal's structure and ground state.", "The gap of an oxide of Zn, Cd, In or tetravalent Sn in r²SCAN is often half the real one."], "structure": {"cell": {"a": 10.398, "b": 6.478, "c": 7.649, "beta": 132.82}, "sites": [["Mg", "2a", 0, 0, 0], ["Zn", "2a", 0.0854, 0, 0.6678], ["Zn", "2a", 0.5023, 0, 0.0019], ["Zn", "2a", 0.5832, 0, 0.6656], ["Zn", "4b", 0.2499, 0.2514, 0.4994], ["Zn", "4b", 0.3349, 0.2482, 0.167], ["O", "2a", 0.1894, 0, 0.9999], ["O", "2a", 0.2754, 0, 0.6672], ["O", "2a", 0.6926, 0, 0.0006], ["O", "2a", 0.775, 0, 0.6682], ["O", "4b", 0.0245, 0.2493, 0.166], ["O", "4b", 0.441, 0.2505, 0.5001]], "relaxed_in": "r²SCAN", "starting_structure": "an ordered model of a disordered alloy, made by putting other elements into a structure from the Materials Project or the Crystallography Open Database and relaxing it with the learned potential PET-OMat"}, "ground_state": {"method": "r²SCAN", "program": "dft", "energy_above_hull_meV_per_atom": 12, "magnetic_order": "none"}, "notes_on_the_results": {"notes": ["No barrier is given for O by vacancies, since DFT didn't settle the saddle in 10 steps from the learned potential's structure. The search ran in the learned potential PET-MAD, in a supercell of 64 atoms that repeats every 10.0 Å, with the crystal's lattice held. The vacancy is made by removing O²⁻, against a uniform background charge. As the potential relaxes it in this supercell, without DFT, the vacancy is lowest at O6. It is 0.01 eV higher at O3, 0.03 eV higher at O2, 0.41 eV higher at O5 and 0.42 eV higher at O4. In r²SCAN, O3 is the lowest, and O2 is 0.03 eV higher, O6 is 0.06 eV higher, O1 is 0.41 eV higher, O4 is 0.56 eV higher and O5 is 0.59 eV higher. Energies are counted from the vacancy's lowest form, and the potential's values, in the same supercell, are in brackets. Those come from structures that the potential relaxed and DFT didn't. The vacancy's hops calculated in r²SCAN are one from O6 to O6, of 3.24 Å along b, with its saddle at 1.33 eV (2.72); one from O3 to O6, of 3.24 Å along ⟨112⟩, at 1.37 eV (2.71); one from O6 to O6, of 3.23 Å along b, at 1.41 eV (2.73); another from O3 to O6, of 3.24 Å along ⟨112⟩, at 1.79 eV (2.73). DFT's steps broke off before they had settled the saddle at 1.79 eV, so that energy is only the last step's, and is no result. The potential's own energies, on structures that it relaxed and DFT didn't, give 2.72 eV in this supercell. Taken as they stand, DFT's give a path along b at 1.37 eV. That figure comes from a run that broke down, so it is no result. The potential's own figures are also in doubt, since the top of a hop that may decide the barrier changes from 2.73 to 1.61 eV between supercells of 64 and 256 atoms. So large a fall of the potential's barrier probably isn't an effect of the cell's size. In 16 of 18 such falls that we tested, the saddle had slid off as it was relaxed again in the larger cell. Within one search, any second potential only recalculates the energies, with no atom moved, and its figures aren't given here."]}, "run_times": {"this_calculation": ["The learned potential PET-MAD, relaxations and nudged elastic bands for a vacancy's hops (63 atoms, at least 25 paths, minima and saddles relaxed again with 255 atoms): 30 min on 16 vCPUs (Intel Xeon).", "The learned potential PET-MAD, finite-difference Hessian to precondition DFT's steps, 10 runs (63 atoms): 40 to 49 s each on 4 vCPUs (Intel Xeon), summing to 7.5 min.", "r²SCAN single point, 64 runs (63 atoms, 1 k-point, charged cell): 9 to 18 s each on 4 vCPUs, summing to 15 min.", "Together these used 9.5 vCPU-hours."]}}